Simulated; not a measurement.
{"fragment": "ZrHCpCl2", "formula": "ZrC5H6Cl2", "abbreviations": {"Cp": "cyclopentadienyl, C5H5"}, "face": "D0₂₃-ZrAl₃(110)", "about": "Part of a network of reactions for the thermal atomic layer deposition of ZrAl3 on itself. The slab was cut from the crystal at rev-vdW-DF2's lattice (a = 4.007, c = 17.296 Å), and is 8.6 Å thick, with its lowest 57% of atoms held and Al outermost. In rev-vdW-DF2 it had the lowest surface energy of 26 endings of 5 low-index faces that aren't polar, each in its smallest cell, at chemical potentials midway between those of the film's equilibria with its two neighbouring solids. In rev-vdW-DF2's tests of this slab with Cl, CO and an adatom, a finer k-mesh than the energies' moved an energy of adsorption by up to 0.03 eV (1.9%), a wider cell (where the site was the same) by 0.01 eV (0.7%), and more held layers by 0.05 eV (3.6%), where the percentages are of those energies' mean size. The film is taken to be this form of the crystal, though it may grow in another, or be amorphous.", "method": "Plane-wave PAW DFT. rev-vdW-DF2 made the structures and vibrations, from starts that learned potentials proposed, and r²SCAN+rVV10, optB88-vdW and RPBE are single points on those structures. optB88-vdW is close kin to rev-vdW-DF2, so their agreement shows little, and RPBE has no dispersion, so it binds large fragments too weakly. A star marks what is adsorbed. Each fragment is alone in its cell on a clean face, where a film that grows is crowded and rough. Energies are electronic, with no zero-point energy unless they say so. The slab is Al66Zr18, with its lowest 48 atoms held, in a cell of 1.47 nm² by 27.5 Å, with a dipole correction. Its k-mesh is 2×2 shifted for structures and 3×3 shifted for energies, which are extrapolated from a Gaussian smearing of 0.2 eV. Each energy had a search for lower electronic states. rev-vdW-DF2's also tested for a magnet, and the other methods have spin only where it found one. Free molecules and solids were relaxed in rev-vdW-DF2 too, in cells and meshes of their own, and each method has one cutoff for them and the slab. Atoms count as bonded within 1.22 times the sum of their covalent radii plus 0.1 Å, and hollows of different stacking aren't told apart. Wavenumbers are with the slab held still, so by the reduced mass the stretch of a bond to one of its atoms is too low, by up to about half where that atom is much the lighter.", "search": "The learned potential PET-MAD relaxed 112 starts, which were made by docking it at random sites. It then tried 96 changes to the lowest. Another learned potential relaxed 144 more starts. DFT relaxed 5 of the proposed structures.", "known_errors": ["Against 9 binding energies of H, O and small molecules on Ru, Rh and Ir, derived from measurements, the mean absolute error was 0.33 eV (29% of the mean size) in rev-vdW-DF2, 0.49 (43%) in r²SCAN+rVV10, 0.33 (29%) in optB88-vdW and 0.29 (25%) in RPBE. In rev-vdW-DF2, all of them were too strong. RPBE's error is mostly that of NH₃ and two alkanes, which it binds too weakly or not at all. In rev-vdW-DF2, 7 differences between them of over 0.2 eV (0.61 on average) were 25% off, and 100% had the right sign. So rev-vdW-DF2 missed our pass mark (0.2 eV and 25%, with differences under 50% off and 85% right in sign). Trends between faces are barely tested. No measured case had a halogen, a precursor or a large ligand, or was on Mo or a compound.", "In all 26 whole reactions that were checked against tabulated enthalpies (of metal halides, carbonyls and RuO₄), all four methods put the way from the gaseous precursor to the film too far uphill, by a mean 1.6 to 1.9 eV a molecule (47% to 57% of the mean size). Their spread doesn't show this error, and how it's shared among the steps is unknown.", "A random 75 early fragments were searched again, about three times as hard and from another seed. In rev-vdW-DF2 that found a state over 0.1 eV lower (3% of a mean formation energy) in 6 of them, by at most 0.8 eV. The larger ones among them had had about 50 to 65 starts on PET-MAD, where later ones have 112."], "first_starts_that_became_something_else_on_PET-MAD": {"ZrHCpCl* + Cl*": 1, "ZrH2(cyclo[CCHCHCHCH])Cl2*": 1}, "formation_energy_eV": {"reaction": "Zr(solid) + 5 CH4(g) + 2 HCl(g) → ZrHCpCl2* + 8 H2(g)", "rev-vdW-DF2": -0.38, "r²SCAN+rVV10": -0.11, "optB88-vdW": -0.59, "RPBE": 1.61, "range": "2.20 eV, 327% of their mean size (0.48 eV without RPBE)", "signs": "differ, but only by RPBE's"}, "in_rev-vdW-DF2": {"bonded": "Zr to 5 Al; Cl to 1 Al (×2); H to 1 Al", "bonds_to_the_slab_Å": {"Zr1–Al(s)": [2.91, 3.0, 3.04, 3.33, 3.43], "Cl12–Al(s)": [2.32], "Cl13–Al(s)": [2.31], "H14–Al(s)": [1.69]}, "own_bonds_Å": {"Zr1–C2": 2.52, "Zr1–C4": 2.53, "C2–C4": 1.42, "Zr1–C6": 2.51, "C4–C6": 1.42, "Zr1–C8": 2.5, "C6–C8": 1.42, "Zr1–C10": 2.5, "C2–C10": 1.43, "C8–C10": 1.42, "Zr1–Cl12": 2.67, "Zr1–Cl13": 2.71, "Zr1–H14": 1.95}, "bader_charge_e": -1.11, "bader_charges_e": {"Zr1": 1.64, "C2": -0.18, "C4": -0.12, "C6": -0.14, "C8": -0.13, "C10": -0.16, "Cl12": -0.8, "Cl13": -0.82}, "work_function_eV": {"clean": 4.21, "with_it": 4.07}, "largest_move_of_a_slab_atom_Å": 0.18, "poses_and_their_eV_above_it_on_the_structures_mesh": [["Zr to 5 Al; Cl to 1 Al (×2); H to 1 Al", 0.0], ["Zr to 4 Al and 1 Zr; Cl to 1 Al (×2); H to 1 Al", 0.0], ["Zr to 5 Al; Cl to 1 Al (×2); H to 1 Al", 0.02], ["Zr to 4 Al and 1 Zr; Cl to 1 Al (×2); H to 1 Al", 0.03], ["Zr to 5 Al and 1 Zr; Cl to 1 Al (×2); H to 1 Zr", 0.31]], "structure_Å": "Zr1 0.00 0.00 1.67; C2 0.07 -2.22 2.85; H3 0.59 -3.09 2.46; C4 0.59 -1.28 3.77; H5 1.61 -1.25 4.14; C6 -0.44 -0.37 4.11; H7 -0.35 0.49 4.78; C8 -1.62 -0.76 3.42; H9 -2.59 -0.29 3.49; C10 -1.31 -1.90 2.64; H11 -2.01 -2.45 2.01; Cl12 0.09 2.56 2.40; Cl13 2.65 0.32 2.10; H14 -1.75 0.86 1.64; Al(s) 0.32 0.47 -1.28; Al(s) -2.26 0.81 0.03; Al(s) -0.08 2.95 0.13; Al(s) 0.93 -2.14 -0.28; Al(s) 2.90 -0.12 -0.15"}, "run_times": ["a search for a fragment's poses with the learned potential PET-MAD (98 atoms): 792 s on 16 vCPUs (Intel Xeon).", "relaxations with a learned potential, and not DFT (98 atoms): 35 s on one shared H100.", "rev-vdW-DF2 relaxation of a slab, 6 runs (84 to 98 atoms): 34 to 1,045 s each on 16 vCPUs (Intel Xeon).", "rev-vdW-DF2 single point on a slab, with a search for lower electronic states, 4 runs (84 to 98 atoms): 20 to 343 s each on 16 vCPUs (AMD EPYC).", "r²SCAN+rVV10 single point on a slab, with a search for lower electronic states, 2 runs (84 to 98 atoms): 112 to 113 s each on 16 vCPUs (AMD EPYC).", "optB88-vdW single point on a slab, with a search for lower electronic states, 2 runs (84 to 98 atoms): 47 to 71 s each on 16 vCPUs (AMD EPYC).", "RPBE single point on a slab, with a search for lower electronic states, 2 runs (84 to 98 atoms): 30 to 52 s each on 16 vCPUs (AMD EPYC, Intel Xeon).", "rev-vdW-DF2 force constants of an adsorbate by finite differences in the DFT code, 3 runs (98 atoms): 399 to 546 s each on 16 vCPUs (AMD EPYC, Intel Xeon)."]}